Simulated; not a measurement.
{"reaction": "[WF5]2 → 2 WF5", "what": "Splitting the dimer of tungsten pentafluoride, in the gas", "about": "Each species is calculated as one uncharged molecule in vacuum, in its lowest form found, whatever its form in a real solid, liquid or vapour. Molecules are chosen to fill series, and some have never been made.", "series": ["Splitting the dimer of MF5, in the gas", "Splitting the dimer of WZ5, in the gas"], "method": {"program": "The DFT code, in Gaussian basis sets, with all electrons and scalar relativity (X2C).", "structures": "Shapes, conformers and spins were searched with the learned potential OrbMol-v2. The lowest few of each spin were then relaxed in PBE0-D3(BJ), which also gave the harmonic vibrations. That used x2c-TZVPPall on C and H, and the energies' basis on other atoms.", "energies": "Single points on those structures, each with a search for lower electronic states, in x2c-TZVPPall (quadruple zeta from K on) with added diffuse functions, and with no counterpoise correction. Open shells are unrestricted, and so is a singlet where that lowers it. Each species has the spin that is lowest in ωB97M-V, which is the main method. ωB97M(2) is a double hybrid. Its second-order term can fail badly for a partly filled d shell, above all in the first row.", "CCSD(T)": "On restricted Hartree–Fock orbitals, in x2c-TZVPPall, plus MP2's change on going to x2c-QZVPPall with added diffuse functions. Hf to Hg instead have cc-pwCVTZ-PP and cc-pwCVQZ-PP, with core potentials. The valence is correlated, with any shells just under it, and the rest is frozen. It isn't extrapolated to a complete basis.", "thermal_terms": "An ideal gas at 1 bar, of rigid rotors with PBE0-D3(BJ)'s unscaled harmonic vibrations. The entropy of modes under about 100 cm⁻¹ is damped by Grimme's formula. Only one conformer counts, so entropies and free energies of floppy molecules are rough. All the methods share these terms, and the spin–orbit shift.", "charges_and_bond_orders": "Intrinsic charges and spin populations come from the DFT code's own form of intrinsic atomic orbitals, and bond orders are Wiberg–Mayer indices in similar orbitals.", "spin_orbit_coupling": "Its shift is that of self-consistent two-component PBE0, in a triple-zeta basis with spin–orbit core potentials on heavy atoms. A light degenerate radical has its first-order lowering instead, and a free F, Cl or Br atom has its hydride's shift plus that lowering (an atom's from the DFT code's built-in PBE atom)."}, "check_against_measurements": "This reaction counts as unchecked, as the check had too few cases like it. On 20 measured enthalpies of splitting dimers (halides of Li, Na, K, Al, Ga, In, Sn and Fe, and Al2Me6), ωB97M-V is off by a mean of 5 kJ/mol (3.1%), and passes the marks that were set beforehand.", "check_of_the_search": "Of 139 random reactions that were searched again, with 2.5 times the effort and other random starts, 0 of 263 species and 2 of 32 saddles came out over 4 kJ/mol lower. The largest fall in a barrier was 41 kJ/mol (13%). The reaction enthalpies moved by a mean of 0.1 kJ/mol (0.04%). That leaves out 1 whose repeat hadn't ended.", "doubts": ["Some of these results are doubtful; see the notes after them."], "products_less_reactants": {"enthalpy_at_298_K_kJ_per_mol": {"ωB97M-V": 147.5, "PBE0-D3(BJ)": 126.4, "r²SCAN-D4": 143.1, "ωB97M(2)": 155.9, "CCSD(T)": 156.4}, "agreement": "The 5 values agree on its sign. They span 30 kJ/mol, or 20% of ωB97M-V's.", "its_parts_kJ_per_mol": {"ωB97M-V electronic energy": 158.7, "spin–orbit shift": -5.2, "PBE0-D3(BJ) zero-point energy": -7.4, "heating to 298 K": 1.4}, "PBE0-D3(BJ)_entropy_at_298_K_J_per_mol_K": 215, "ωB97M-V_Gibbs_energy_at_1_bar_kJ_per_mol": {"298 K": 83, "500 K": 40, "700 K": -3}, "D3(BJ)_dispersion's_part_of_PBE0's_value_kJ_per_mol": 13.9}, "repeat_with_ωB97M-V's_structures": {"reaction": {"enthalpy_at_298_K_kJ_per_mol": {"ωB97M-V": 147.5, "PBE0-D3(BJ)": 126.2, "r²SCAN-D4": 142.7, "ωB97M(2)": 155.7}, "change_from_the_first_kJ_per_mol": {"ωB97M-V electronic energy": 0.1, "zero-point energy": -0.3}}}, "ceilings_on_the_rate": {"method": "A rough ceiling, as no path was searched: the equilibrium constant, times the rate at which the two products would rejoin if every collision of hard spheres 5 Å across did so, and at most kT/h. A barrier to rejoining, a change of spin or the need to line up makes the real rate lower, perhaps by powers of ten. It's the forward rate alone, in the high-pressure limit, so a small molecule at a reactor's pressure can be far slower, and a surface far faster. The rates aren't checked against measurements, and an error of 10 kJ/mol changes one 8-fold at 300 °C. The methods share their entropies, whose error can be tenfold too, and isn't in the spread.", "200 °C": {"log10_of_the_rate_per_s": {"ωB97M-V": 4.2, "PBE0-D3(BJ)": 6.5, "r²SCAN-D4": 4.7, "ωB97M(2)": 3.3, "CCSD(T)": 3.2}, "spread_across_methods_in_powers_of_ten": 3.3, "in_ωB97M-V": {"set_by": "the products' parting", "ΔH_kJ_per_mol": 145, "log10_of_the_prefactor_of_exp(−ΔH/RT)_per_s": 20.2}}, "300 °C": {"log10_of_the_rate_per_s": {"ωB97M-V": 7.0, "PBE0-D3(BJ)": 8.9, "r²SCAN-D4": 7.4, "ωB97M(2)": 6.2, "CCSD(T)": 6.2}, "spread_across_methods_in_powers_of_ten": 2.7, "in_ωB97M-V": {"set_by": "the products' parting", "ΔH_kJ_per_mol": 143, "log10_of_the_prefactor_of_exp(−ΔH/RT)_per_s": 20.0}}, "400 °C": {"log10_of_the_rate_per_s": {"ωB97M-V": 8.9, "PBE0-D3(BJ)": 10.5, "r²SCAN-D4": 9.2, "ωB97M(2)": 8.2, "CCSD(T)": 8.2}, "spread_across_methods_in_powers_of_ten": 2.3, "in_ωB97M-V": {"set_by": "the products' parting", "ΔH_kJ_per_mol": 142, "log10_of_the_prefactor_of_exp(−ΔH/RT)_per_s": 19.9}}}, "species": [{"species": "[WF5]2", "name": "tungsten pentafluoride dimer", "formula": "F10W2", "spin": "triplet", "⟨S²⟩_in_ωB97M-V": 2.004, "spins_tried": ["singlet", "triplet"], "electronic_energies_of_other_low_spins_over_this_one_kJ_per_mol": {"broken-symmetry singlet (a mixture of spins, with ⟨S²⟩ = 1.00 in ωB97M-V)": {"ωB97M-V": 0.7, "PBE0-D3(BJ)": 0.7, "r²SCAN-D4": 0.9, "ωB97M(2)": 0.6}}, "starts_relaxed": {"by the learned potential": 98, "by DFT, until clearly higher": 9}, "in_PBE0-D3(BJ)": {"bonds_to_the_centre": [{"ligand": "F", "count": 4, "distances_Å": {"W–F": 1.845}, "bond_order": 0.84, "relaxed_force_constant_N_per_m": 504, "ligand's_intrinsic_charge_e": -0.43}, {"ligand": "F", "count": 4, "distances_Å": {"W–F": 1.819}, "bond_order": 0.87, "relaxed_force_constant_N_per_m": 528, "ligand's_intrinsic_charge_e": -0.41}, {"ligand": "F", "count": 2, "binds": "bridging", "distances_Å": {"W–F": [2.088, 2.088]}, "sum_of_those_bonds'_orders": 0.69, "ligand's_intrinsic_charge_e": -0.53}], "angles_degrees": {"F–W–F": [74, 84, 90, 96, 98, 164, 172]}, "distance_between_the_centres_Å": 3.337, "bond_order_between_the_centres": 0.0, "centre's_charge_e": {"intrinsic": 2.21, "Bader": 3.12}, "centre's_intrinsic_spin_population": 0.87, "dipole_moment_D": 0.0, "highest_filled_level_eV": -7.57, "orbital_gap_eV": 3.22, "zero_point_energy_kJ_per_mol": 63.2, "entropy_at_298_K_J_per_mol_K": 532, "strongest_harmonic_infrared_bands_[cm⁻¹,km/mol]": [[225, 92], [424, 47], [439, 318], [705, 512], [739, 427]], "atoms_Å": "W 0.000 0.000 0.000; F -1.079 0.218 1.480; F -0.490 1.551 -0.813; F 0.989 -0.356 -1.803; F 1.413 0.722 0.940; F 0.425 -1.736 0.338; W -0.427 -1.199 -3.084; F 0.652 -1.418 -4.565; F 0.063 -2.751 -2.271; F -1.416 -0.843 -1.281; F -1.841 -1.921 -4.024; F -0.851 0.537 -3.423"}}, {"species": "WF5", "name": "tungsten pentafluoride", "formula": "F5W", "spin": "doublet", "⟨S²⟩_in_ωB97M-V": 0.752, "starts_relaxed": {"by the learned potential": 16, "by DFT, until clearly higher": 5}, "in_PBE0-D3(BJ)": {"bonds_to_the_centre": [{"ligand": "F", "count": 2, "distances_Å": {"W–F": 1.826}, "bond_order": 0.88, "relaxed_force_constant_N_per_m": 272, "ligand's_intrinsic_charge_e": -0.42}, {"ligand": "F", "count": 2, "distances_Å": {"W–F": 1.882}, "bond_order": 0.73, "relaxed_force_constant_N_per_m": 450, "ligand's_intrinsic_charge_e": -0.5}, {"ligand": "F", "count": 1, "distances_Å": {"W–F": 1.805}, "bond_order": 0.89, "relaxed_force_constant_N_per_m": 545, "ligand's_intrinsic_charge_e": -0.4}], "angles_degrees": {"F–W–F": [90, 109, 125, 126, 179]}, "centre's_charge_e": {"intrinsic": 2.25, "Bader": 3.08}, "centre's_intrinsic_spin_population": 0.84, "dipole_moment_D": 0.73, "highest_filled_level_eV": -6.92, "orbital_gap_eV": 3.11, "zero_point_energy_kJ_per_mol": 27.9, "entropy_at_298_K_J_per_mol_K": 373, "strongest_harmonic_infrared_bands_[cm⁻¹,km/mol]": [[194, 22], [647, 177], [663, 285], [748, 157], [760, 21]], "atoms_Å": "W 0.000 0.000 0.000; F -0.777 -0.632 -1.526; F -0.736 -1.440 0.963; F 1.660 -0.736 0.181; F 0.746 1.425 -0.978; F -0.762 1.170 1.144"}}], "notes_on_the_results": {"doubts": ["In ωB97M-V the broken-symmetry singlet (a mixture of spins, with ⟨S²⟩ = 1.00 in ωB97M-V) of [WF5]2 is only 1 kJ/mol higher, which is too little to be sure of its spin."], "remarks": ["The dimer is bridged by 2 F."]}, "run_times": ["search over shapes, conformers and spins, with the learned potential OrbMol-v2, 2 runs (6 to 12 atoms): 25 to 277 s each on 4 vCPUs (AMD EPYC).", "PBE0-D3(BJ) relaxations and vibrations, in the DFT code (12 atoms): 3,892 s on 32 vCPUs (AMD EPYC).", "single points in four functionals, with PBE0's charges and bond orders, in the DFT code, 3 runs (12 atoms): 596 to 893 s each on 8 vCPUs (AMD EPYC).", "PBE0-D3(BJ) relaxations and vibrations, in the DFT code (6 atoms): 1,628 s on 4 vCPUs (AMD EPYC).", "single points in four functionals, with PBE0's charges and bond orders, in the DFT code, 2 runs (6 atoms): 118 to 302 s each on 4 vCPUs (AMD EPYC, Intel Xeon).", "PBE0 single points without and with spin–orbit coupling, in the DFT code (12 atoms): 293 s on 8 vCPUs (AMD EPYC).", "CCSD(T) in a triple-zeta basis, and MP2 in a quadruple-zeta one, in the DFT code (12 atoms): 114 s on one H200.", "PBE0 single points without and with spin–orbit coupling, in the DFT code (6 atoms): 35 s on 4 vCPUs (AMD EPYC).", "CCSD(T) in a triple-zeta basis, and MP2 in a quadruple-zeta one, in the DFT code (6 atoms): 285 s on 16 vCPUs (AMD EPYC).", "ωB97M-V relaxation and vibrations, in the DFT code (12 atoms): 14,481 s on 16 vCPUs (Intel Xeon).", "ωB97M-V relaxation and vibrations, in the DFT code (6 atoms): 498 s on 8 vCPUs (AMD EPYC)."]}